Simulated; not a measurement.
{"formula": "Sr6ZnBi2", "space_group": "P-62m", "property": "orbital make-up of the electronic states", "method": {"name": "r²SCAN+rVV10, with Löwdin's projections of the states", "program": "our DFT code", "known_error": "In our tests on 61 crystals, our DFT code and VASP agreed within 0.05 eV on a centre and 1 point on a share nine times in ten, but another choice of orbitals often changes a share by 10 to 60% of itself, and typically moves a centre by 0.1 eV, or by 0.3 for an early metal's d and 0.7 for a metal's p."}, "notes": ["Our DFT code projects the states on free atoms' orbitals, made orthogonal by Löwdin's method, and our own script averages over energy, so counts and shares are approximate.", "The values leave out spin–orbit coupling.", "The remaining notes are on the crystal's structure and ground state.", "r²SCAN+rVV10 can give a metal moments that are too large, or that the real one lacks, and can choose the wrong order."], "structure": {"cell": {"a": 8.918, "c": 4.983}, "sites": [["Sr", "3f", 0.4106, 0, 0], ["Sr", "3g", 0.7475, 0, 0.5], ["Zn", "1a", 0, 0, 0], ["Bi", "2d", "1/3", "2/3", 0.5]], "relaxed_in": "r²SCAN+rVV10", "starting_structure": "a calculated one from the Alexandria database"}, "values": {"filled_shells": null, "shares_at_the_fermi_level_percent": null}, "ground_state": {"method": "r²SCAN+rVV10", "program": "our DFT code", "energy_above_hull_meV_per_atom": 43, "magnetic_order": "ferromagnetic"}, "notes_on_the_results": {"notes": ["A run for this analysis departs from the ground state's: a moment differs by 0.52 μB. So one of the two isn't converged, or they are in different states. For that reason its figures, which follow, don't count as the crystal's values. Filled states per atom, of the shells that this analysis covers, with their centre, and in brackets their mean energies around the 10% and the 90% mark: Zn 3d, 10.0 electrons at −7.05 eV (−7.09 to −7.01); Bi 6s, 1.9 electrons at −11.12 eV (−11.23 to −10.02); Bi 6p, 4.9 electrons at −2.64 eV (−3.42 to −1.52). Energies are from the Fermi level, and states are counted down to −17 eV. A shell may have gaps between its marks, and a little weight in a distant band can pull either one far out.", "A run for this analysis departs from the ground state's: a moment differs by 0.52 μB. So one of the two isn't converged, or they are in different states. For that reason its figures, which follow, don't count as the crystal's values. States at the Fermi level, per eV and per atom of each element: Sr 4d 0.493, Zn 3d 0.007, Bi 6s 0.008 and Bi 6p 0.054. So the states there are 70% Sr 4d, 3% Bi 6p and 27% in other orbitals. The d shell of Sr is wide enough to take in part of its neighbours' states, so its share can be too high. All the states, of both spins, per eV and atom: 0.469 at the Fermi level. Below it they average 0.241 over 0.3 eV and 0.443 over 1.5 eV, and above it 1.206 and 1.029. Within 1.5 eV of the Fermi level, and averaged over about 0.1 eV, that density is highest (1.52) at +0.45 eV, and stays above half of that from +0.03 to +0.97 eV. It is lowest (0.097) at the lower end of that range."]}, "run_times": {"this_property": ["Our DFT code, r²SCAN+rVV10 single point with density of states, 8 runs (9 atoms, 1,053-point k-mesh for the density of states, spin-polarised): from 86 s (175 k-points) to 2.8 min (539 k-points) on 16 vCPUs (AMD EPYC), summing to 17 min.", "Of these, the runs added for the analysis of the shells (methods run: r²SCAN+rVV10) used 2.3 vCPU-hours.", "Of these, the runs added for the analysis of the Fermi level (methods run: r²SCAN+rVV10) used 2.1 vCPU-hours.", "A calculation may also rest on runs that weren't added for it."]}}